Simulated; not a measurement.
{"material": "Na(110) on HfSi(210) (FeB structure)", "family": "metal films on silicides and a germanide", "design": {"metal": "Na(110)", "substrate": "HfSi(210)"}, "interface": "Na(110) on HfSi(210) (FeB structure)", "metal_structure": "bcc", "model": "A clean film on a clean face, at 0 K. It is strained to a common cell with at least six of its atoms to a layer, and never to a smaller one or a multiple of that, even where the two lattices match, so it usually meets the face at many different sites. The work of adhesion is the work to part them, or twice the metal's surface energy if that is less. The contact angle follows from it by the Young–Dupré equation.", "method": "r²SCAN+rVV10 with PAW at 450 eV, in the DFT code. The learned potential PET-MAD searched for the face's reconstruction and the film's placing, and DFT relaxed the lowest that it found, with the ceramic's lower half held and the film's outer layers rigid. There is no dipole correction. Each material's crystal and surface energy, and an insulator's band edges, were calculated once beforehand, and aren't among this design's timed runs.", "check_against_measurements": {"summary": "No measurement of wetting was found for these crystals, so the values are unchecked. On insulating oxides and halides, the same method's changes were 0.73 J/m² off, against 0.84 for predicting none.", "properties": {}}, "known_limit": "The work to part is the strained film's, while the metal's surface energy is the unstrained one. The contact angle, the cap on the work of adhesion and any interface energy therefore mix the two, and may be biased where the strain changes the film's area by over 5%, as it does in this cell. The size of that bias wasn't calculated.", "work_of_adhesion_J_per_m2": 0.53, "work_to_part_J_per_m2": 1.01, "work_to_part_before_sides_relax_J_per_m2": 1.06, "work_to_part_by_PET_MAD_J_per_m2": 0.9, "given_back_as_sides_relax_J_per_m2": {"film": 0.03, "ceramic": 0.01}, "contact_angle_degrees": 0, "metal_surface_energy_J_per_m2": 0.26, "ceramic_surface_energy_mean_of_both_faces_J_per_m2": 1.83, "first_layer_above_highest_ceramic_atom_angstrom": 2.36, "first_layer_to_nearest_ceramic_atom": {"Na–Si": {"least_angstrom": 2.84, "mean_angstrom": 3.09, "film_atoms": 9, "film_atoms_near_the_least": 6, "near_means_within_angstrom": 0.35}, "Na–Hf": {"least_angstrom": 3.25, "mean_angstrom": 3.47, "film_atoms": 9, "film_atoms_near_the_least": 7, "near_means_within_angstrom": 0.35}}, "in_the_top_angstrom_of_a_cell_of_the_bare_face": "4 Si and 4 Hf", "area_angstrom2": 106.2, "film_principal_strains": [-0.0128, -0.0462], "angle_as_laid_between_film_shortest_in_plane_bond_and_face_shortest_repeat_degrees": 0.0, "k_mesh": [3, 3, 1], "crystals": ["HfSi is indexed in Pnma, with a = 6.851 Å, b = 3.763 Å, c = 5.215 Å, as DFT relaxed it. It started from the Crystallography Open Database's entry 1538648, which PET-MAD relaxed first."], "structure_relaxed_by_PET_MAD": {"cell_angstrom": [[-10.178, 0.0, 0.0], [0.0, -10.43, 0.0], [0.0, 0.0, 31.25]], "elements": ["Si", "Si", "Si", "Si", "Hf", "Hf", "Hf", "Hf", "Hf", "Hf", "Hf", "Hf", "Si", "Si", "Si", "Si", "Si", "Si", "Si", "Si", "Hf", "Hf", "Hf", "Hf", "Hf", "Hf", "Hf", "Hf", "Si", "Si", "Si", "Si", "Si", "Si", "Si", "Si", "Hf", "Hf", "Hf", "Hf", "Hf", "Hf", "Hf", "Hf", "Si", "Si", "Si", "Si", "Si", "Si", "Si", "Si", "Hf", "Hf", "Hf", "Hf", "Hf", "Hf", "Hf", "Hf", "Si", "Si", "Si", "Si", "Na", "Na", "Na", "Na", "Na", "Na", "Na", "Na", "Na", "Na", "Na", "Na", "Na", "Na", "Na", "Na", "Na", "Na", "Na", "Na", "Na", "Na", "Na", "Na", "Na", "Na", "Na", "Na", "Na", "Na", "Na", "Na", "Na", "Na", "Na", "Na"], "positions_angstrom": [[-3.288, -3.368, 5.501], [-3.288, -8.584, 5.501], [-8.377, -4.456, 5.5], [-8.377, -9.671, 5.5], [-0.654, -3.247, 5.914], [-0.654, -8.462, 5.914], [-5.743, -4.577, 5.914], [-5.743, -9.792, 5.914], [-2.696, -0.665, 6.354], [-2.696, -5.88, 6.354], [-7.785, -1.943, 6.354], [-7.785, -7.159, 6.354], [-5.093, -1.916, 6.201], [-5.093, -7.131, 6.201], [-0.004, -0.693, 6.202], [-0.004, -5.908, 6.202], [-6.068, -3.289, 8.158], [-6.068, -8.504, 8.158], [-0.979, -4.534, 8.158], [-0.979, -9.75, 8.158], [-8.472, -4.568, 8.307], [-8.472, -9.784, 8.307], [-3.383, -3.255, 8.307], [-3.383, -8.47, 8.307], [-5.453, -0.656, 8.819], [-5.453, -5.871, 8.819], [-0.364, -1.952, 8.819], [-0.364, -7.167, 8.819], [-7.851, -1.881, 8.979], [-7.851, -7.097, 8.979], [-2.762, -0.726, 8.979], [-2.762, -5.942, 8.979], [-8.795, -3.34, 10.675], [-8.794, -8.554, 10.658], [-3.704, -4.488, 10.674], [-3.708, -9.698, 10.641], [-1.017, -4.58, 10.88], [-1.016, -9.798, 10.868], [-6.106, -3.248, 10.866], [-6.106, -8.458, 10.869], [-8.156, -0.65, 11.388], [-8.149, -5.866, 11.414], [-3.061, -1.962, 11.369], [-3.057, -7.18, 11.375], [-0.376, -1.942, 11.518], [-0.37, -7.15, 11.505], [-5.465, -0.675, 11.488], [-5.458, -5.894, 11.516], [-1.307, -3.304, 13.517], [-1.304, -8.529, 13.436], [-6.405, -4.525, 13.422], [-6.398, -9.734, 13.427], [-3.707, -4.547, 13.351], [-3.717, -9.762, 13.267], [-8.803, -3.276, 13.352], [-8.78, -8.487, 13.307], [-0.674, -0.63, 13.783], [-0.687, -5.856, 13.778], [-5.756, -1.98, 13.746], [-5.755, -7.191, 13.799], [-3.127, -1.818, 14.14], [-3.112, -7.105, 14.16], [-8.204, -0.752, 14.195], [-8.221, -5.982, 14.267], [-13.223, -13.138, 16.833], [-9.672, -11.874, 16.776], [-16.45, -10.426, 16.441], [-13.481, -16.483, 16.785], [-9.91, -15.208, 16.744], [-16.685, -14.377, 16.365], [-13.118, -9.589, 16.408], [-10.147, -18.737, 16.322], [-17.167, -17.658, 16.881], [-15.05, -11.813, 19.67], [-11.646, -10.703, 19.664], [-8.267, -9.535, 19.684], [-15.075, -15.292, 19.746], [-11.621, -14.186, 19.829], [-8.175, -13.04, 19.748], [-14.998, -18.785, 19.646], [-11.587, -17.663, 19.669], [-8.28, -16.46, 19.882], [-13.337, -13.006, 22.774], [-9.944, -11.847, 22.774], [-16.73, -10.688, 22.774], [-13.337, -16.483, 22.774], [-9.944, -15.324, 22.774], [-16.73, -14.165, 22.774], [-13.337, -9.529, 22.774], [-9.944, -18.801, 22.774], [-16.73, -17.642, 22.774], [-15.033, -11.847, 25.75], [-11.641, -10.688, 25.75], [-8.248, -9.529, 25.75], [-15.033, -15.324, 25.75], [-11.641, -14.165, 25.75], [-8.248, -13.006, 25.75], [-15.033, -18.801, 25.75], [-11.641, -17.642, 25.75], [-8.248, -16.483, 25.75]]}, "structure_relaxed_by_DFT": {"cell_angstrom": [[-10.178, 0.0, 0.0], [0.0, -10.43, 0.0], [0.0, 0.0, 31.25]], "elements": ["Si", "Si", "Si", "Si", "Hf", "Hf", "Hf", "Hf", "Hf", "Hf", "Hf", "Hf", "Si", "Si", "Si", "Si", "Si", "Si", "Si", "Si", "Hf", "Hf", "Hf", "Hf", "Hf", "Hf", "Hf", "Hf", "Si", "Si", "Si", "Si", "Si", "Si", "Si", "Si", "Hf", "Hf", "Hf", "Hf", "Hf", "Hf", "Hf", "Hf", "Si", "Si", "Si", "Si", "Si", "Si", "Si", "Si", "Hf", "Hf", "Hf", "Hf", "Hf", "Hf", "Hf", "Hf", "Si", "Si", "Si", "Si", "Na", "Na", "Na", "Na", "Na", "Na", "Na", "Na", "Na", "Na", "Na", "Na", "Na", "Na", "Na", "Na", "Na", "Na", "Na", "Na", "Na", "Na", "Na", "Na", "Na", "Na", "Na", "Na", "Na", "Na", "Na", "Na", "Na", "Na", "Na", "Na"], "positions_angstrom": [[-3.288, -3.368, 5.501], [-3.288, -8.584, 5.501], [-8.377, -4.456, 5.5], [-8.377, -9.671, 5.5], [-0.654, -3.247, 5.914], [-0.654, -8.462, 5.914], [-5.743, -4.577, 5.914], [-5.743, -9.792, 5.914], [-2.696, -0.665, 6.354], [-2.696, -5.88, 6.354], [-7.785, -1.943, 6.354], [-7.785, -7.159, 6.354], [-5.093, -1.916, 6.201], [-5.093, -7.131, 6.201], [-0.004, -0.693, 6.202], [-0.004, -5.908, 6.202], [-6.068, -3.289, 8.158], [-6.068, -8.504, 8.158], [-0.979, -4.534, 8.158], [-0.979, -9.75, 8.158], [-8.472, -4.568, 8.307], [-8.472, -9.784, 8.307], [-3.383, -3.255, 8.307], [-3.383, -8.47, 8.307], [-5.453, -0.656, 8.819], [-5.453, -5.871, 8.819], [-0.364, -1.952, 8.819], [-0.364, -7.167, 8.819], [-7.851, -1.881, 8.979], [-7.851, -7.097, 8.979], [-2.762, -0.726, 8.979], [-2.762, -5.942, 8.979], [-8.835, -3.342, 10.67], [-8.834, -8.556, 10.652], [-3.743, -4.488, 10.667], [-3.746, -9.7, 10.637], [-1.058, -4.567, 10.884], [-1.056, -9.786, 10.871], [-6.146, -3.264, 10.869], [-6.146, -8.472, 10.87], [-8.208, -0.65, 11.365], [-8.203, -5.87, 11.393], [-3.115, -1.963, 11.351], [-3.114, -7.181, 11.357], [-0.43, -1.932, 11.52], [-0.427, -7.144, 11.504], [-5.523, -0.686, 11.486], [-5.515, -5.904, 11.515], [-1.398, -3.302, 13.487], [-1.39, -8.53, 13.417], [-6.493, -4.532, 13.403], [-6.486, -9.738, 13.396], [-3.804, -4.541, 13.326], [-3.81, -9.752, 13.251], [-8.895, -3.29, 13.333], [-8.879, -8.503, 13.288], [-0.748, -0.641, 13.783], [-0.755, -5.867, 13.765], [-5.832, -1.973, 13.73], [-5.825, -7.185, 13.789], [-3.214, -1.808, 14.115], [-3.191, -7.092, 14.138], [-8.284, -0.771, 14.164], [-8.296, -5.999, 14.253], [-13.125, -13.128, 16.8], [-9.546, -11.801, 16.811], [-16.494, -10.405, 16.405], [-13.559, -16.508, 16.795], [-9.939, -15.19, 16.744], [-16.663, -14.366, 16.352], [-13.175, -9.631, 16.39], [-10.202, -18.727, 16.311], [-17.219, -17.611, 16.929], [-15.065, -11.813, 19.645], [-11.645, -10.702, 19.642], [-8.259, -9.528, 19.696], [-15.081, -15.277, 19.751], [-11.623, -14.188, 19.834], [-8.176, -13.065, 19.766], [-15.001, -18.784, 19.65], [-11.584, -17.658, 19.662], [-8.283, -16.462, 19.912], [-13.335, -13.007, 22.741], [-9.943, -11.848, 22.741], [-16.728, -10.689, 22.741], [-13.335, -16.484, 22.741], [-9.943, -15.325, 22.741], [-16.728, -14.166, 22.741], [-13.335, -9.53, 22.741], [-9.943, -18.802, 22.741], [-16.728, -17.643, 22.741], [-15.032, -11.848, 25.718], [-11.639, -10.689, 25.718], [-8.246, -9.53, 25.718], [-15.032, -15.325, 25.718], [-11.639, -14.166, 25.718], [-8.246, -13.007, 25.718], [-15.032, -18.802, 25.718], [-11.639, -17.643, 25.718], [-8.246, -16.484, 25.718]]}, "work_of_adhesion_is_capped": "The calculated work to part is larger than the metal's own work of cohesion, so the work of adhesion is the latter. The work to part is the interface's, and a margin of under about 0.1 J/m² doesn't settle which would break first.", "run_times": ["search of a film's placings with PET-MAD (100 atoms): 64 s on 16 vCPUs (AMD EPYC).", "r²SCAN+rVV10 relaxation of a slab, 5 runs (36 to 100 atoms): 29 to 508 s each on 16 vCPUs (AMD EPYC, Intel Xeon)."]}